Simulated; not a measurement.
{"material": "amorphous Zn₆₇Ga₁₇Hf₁₆ oxide", "family": "amorphous oxide semiconductors", "design": {"base": "Zn", "second": "Ga", "second_percent": 17, "third": "Hf", "third_percent": 16, "fourth": null, "fourth_percent": 0}, "nominal_atomic_percent": {"Ga": 7.57, "Hf": 7.13, "O": 55.46, "Zn": 29.84}, "method": "One cell of this glass, which learned potentials quenched from the melt and DFT then relaxed. One cell's values scatter about the glass's. Springs kept the hot anions from pairing. So fast a quench leaves more disorder than a real glass has, and the composition may really crystallise or unmix. VASP then calculated the cells in r²SCAN+rVV10 at one k-point, without spin. A cell counts as relaxed if no force is over 0.15 eV/Å. A learned potential proposes how the ions follow a strain or a field, and directions in which it slides are pinned. That can leave one cell's modulus a fifth too high. The moduli are Voigt's averages, an upper bound. Neighbours are counted within 1.32 times the cation's usual distance to its three nearest anions, and their means are over the cations. The mean bond length averages each kind of bond's median. The formation energy is from the elements' crystals and molecules, whose runs had their own cutoff and k-meshes, with no correction. The electrons' responses are plain r²SCAN's. ε∞ is from our DFT code, by perturbation theory on a 3×3×3 mesh, with the cells as VASP had relaxed them. The ions' part of κ is VASP's, with Born charges from a finite field at one k-point. The spectrum is VASP's, of independent electrons on a 3×3×3 mesh, with the empty bands raised by HSE06's shift. Tauc's line is fitted where α is 30,000 to 200,000 per cm, and no gap is given where it ends well below the cells' lowest transitions. The index is at 633 nm, from our DFT code's ε∞, with that spectrum's dispersion.", "check_against_measurements": {"summary": "Against measurements on dense films and bulk glasses of oxides and oxynitrides, this method's mean error, and its root-mean-square error in a change, were: density 1% low and 5% (45 cases); Young's modulus 18% low and 21% (29 cases); index 1% high and 3% (34 cases); dielectric constant κ 3% low and 37% (76 cases); Tauc gap 13% low and 23% (31 cases, and 1 with no value). Over amorphous materials of all sorts, they were 1% high and 2% for 50 bond lengths, and 1% high and 13% for 53 coordination numbers. No formation energy or thermal conductivity was compared. Those cases had ε∞ from VASP's finite field at one k-point, so the index and κ with our DFT code's ε∞ haven't been compared with measurements.", "properties": {"density": {"bar": "met", "least_change_taken_as_resolved": "12%"}, "Young's modulus": {"bar": "missed, with an error in a change of 21% (23% among films), against a bar of 11% and 64% for predicting no change", "least_change_taken_as_resolved": "26%"}, "refractive index": {"bar": "missed, with an error in a change of 4.1% among films, against a bar of 3.5% and 19% for predicting no change", "least_change_taken_as_resolved": "7%"}, "dielectric constant κ": {"bar": "missed, with an error in a change of 37% (45% among films), against a bar of 15% and 90% for predicting no change", "least_change_taken_as_resolved": "57%"}, "mean bond length": {"bar": "missed, with an error in a change of 2.7% among films, against a bar of 2% and 22% for predicting no change", "least_change_taken_as_resolved": "4%"}, "mean coordination number": {"bar": "missed, with an error in a change of 13% (15% among films), against a bar of 10% and 69% for predicting no change", "least_change_taken_as_resolved": "17%"}}}, "atoms_in_the_cell": {"Ga": 8, "Hf": 7, "O": 56, "Zn": 30}, "density_g_per_cm3": 6.431, "youngs_modulus_gpa": 112.963, "mean_coordination": 4.622, "mean_bond_length_angstrom": 1.996, "formation_energy_ev_per_atom": -2.093, "static_dielectric_constant": 13.598, "refractive_index": 2.052, "bulk_modulus_gpa": 111.855, "shear_modulus_gpa": 42.414, "electronic_dielectric_constant": 4.06, "hse06_gap_between_levels_at_gamma_ev": 3.277, "failures": [], "structure_from_the_learned_potential": {"cubic_cell_side_angstrom": 10.64, "positions_angstrom": {"Ga": [[7.619, 1.876, 6.633], [4.318, 6.013, 3.895], [10.46, 3.934, 9.25], [9.289, 1.129, 2.704], [9.525, 8.636, 8.72], [6.911, 0.061, 9.599], [7.252, 9.086, 3.571], [2.417, 7.844, 10.342]], "Hf": [[3.483, 10.57, 10.571], [5.3, 2.471, 9.192], [5.604, 7.966, 1.333], [6.821, 3.473, 3.84], [0.798, 9.47, 2.194], [10.549, 1.201, 7.085], [1.441, 9.214, 7.594]], "O": [[8.669, 2.579, 3.819], [5.855, 4.282, 8.177], [3.064, 5.213, 6.966], [1.909, 0.56, 7.515], [5.45, 10.117, 6.393], [7.489, 4.262, 1.925], [5.263, 7.421, 8.078], [0.508, 10.212, 5.898], [2.481, 3.585, 2.121], [9.104, 7.491, 10.102], [3.452, 1.291, 4.559], [0.409, 2.218, 8.927], [2.428, 9.634, 3.397], [7.925, 8.51, 5.168], [0.243, 0.533, 3.313], [5.238, 6.974, 5.143], [10.627, 5.286, 5.187], [7.979, 6.265, 7.348], [6.272, 6.629, 10.523], [6.724, 9.516, 0.443], [9.847, 2.204, 1.185], [5.484, 9.079, 3.096], [0.883, 4.697, 10.585], [7.695, 9.279, 8.511], [6.278, 2.39, 5.54], [2.991, 9.239, 9.016], [2.522, 6.318, 3.994], [8.722, 4.173, 9.694], [3.38, 1.951, 10.074], [6.989, 1.6, 8.324], [4.82, 3.935, 0.001], [7.61, 5.23, 4.456], [4.084, 2.443, 7.5], [4.367, 0.564, 1.605], [5.082, 0.218, 9.238], [10.194, 5.432, 2.166], [6.801, 1.675, 0.129], [1.088, 7.62, 8.99], [0.79, 2.523, 5.76], [3.861, 8.635, 0.689], [10.188, 8.094, 7.049], [10.397, 10.271, 8.742], [7.686, 0.174, 3.028], [4.734, 4.309, 4.58], [2.646, 8.252, 6.374], [7.653, 7.68, 2.337], [4.891, 6.197, 2.166], [1.177, 7.744, 1.094], [8.738, 0.453, 6.368], [1.616, 10.59, 0.596], [8.953, 3.133, 6.897], [3.193, 6.146, 9.975], [0.137, 8.148, 3.707], [0.385, 4.933, 7.813], [9.693, 10.122, 1.226], [5.454, 2.612, 2.662]], "Zn": [[8.169, 3.059, 0.516], [9.871, 6.184, 6.785], [10.502, 6.423, 0.411], [7.149, 7.293, 8.87], [4.145, 10.425, 3.419], [7.052, 6.66, 5.654], [8.492, 8.718, 0.862], [8.394, 5.869, 2.755], [1.491, 4.383, 6.134], [2.849, 4.835, 0.669], [4.664, 1.164, 6.097], [2.232, 8.148, 4.528], [9.7, 3.591, 5.084], [1.566, 0.792, 4.691], [0.621, 6.211, 3.566], [7.818, 4.422, 8.008], [4.966, 5.791, 9.196], [2.377, 2.114, 8.441], [4.687, 4.091, 6.54], [6.304, 0.839, 1.838], [4.009, 2.53, 1.274], [6.02, 5.01, 1.043], [0.43, 3.686, 1.661], [1.914, 5.911, 8.457], [10.611, 0.736, 10.483], [3.618, 2.993, 3.697], [7.299, 9.728, 6.6], [4.686, 9.288, 7.933], [9.869, 8.923, 5.234], [4.046, 6.94, 6.621]]}}, "structure_relaxed_by_dft": {"cubic_cell_side_angstrom": 10.64, "positions_angstrom": {"Ga": [[7.623, 1.874, 6.634], [4.318, 6.02, 3.883], [10.471, 3.946, 9.247], [9.28, 1.118, 2.7], [9.568, 8.611, 8.74], [6.919, 0.062, 9.605], [7.23, 9.075, 3.589], [2.405, 7.849, 10.351]], "Hf": [[3.479, 10.565, 10.56], [5.306, 2.482, 9.199], [5.599, 7.964, 1.338], [6.812, 3.478, 3.841], [0.784, 9.463, 2.197], [10.545, 1.216, 7.087], [1.442, 9.231, 7.585]], "O": [[8.655, 2.568, 3.822], [5.87, 4.284, 8.19], [3.077, 5.215, 6.96], [1.917, 0.574, 7.513], [5.467, 10.126, 6.389], [7.475, 4.267, 1.938], [5.285, 7.431, 8.053], [0.509, 10.225, 5.904], [2.483, 3.58, 2.127], [9.097, 7.468, 10.116], [3.452, 1.29, 4.56], [0.408, 2.22, 8.927], [2.413, 9.635, 3.388], [7.92, 8.5, 5.182], [0.245, 0.534, 3.31], [5.244, 6.994, 5.123], [10.635, 5.273, 5.174], [7.993, 6.27, 7.355], [6.265, 6.637, 10.517], [6.716, 9.522, 0.457], [9.849, 2.195, 1.176], [5.462, 9.068, 3.099], [0.899, 4.682, 10.599], [7.717, 9.273, 8.534], [6.276, 2.408, 5.55], [2.992, 9.231, 9.003], [2.515, 6.312, 3.996], [8.73, 4.192, 9.705], [3.384, 1.951, 10.077], [6.996, 1.599, 8.331], [4.791, 3.946, 10.638], [7.607, 5.22, 4.483], [4.099, 2.448, 7.501], [4.367, 0.544, 1.596], [5.082, 0.227, 9.239], [10.185, 5.405, 2.167], [6.795, 1.693, 0.133], [1.048, 7.655, 9.001], [0.801, 2.526, 5.752], [3.861, 8.634, 0.68], [10.197, 8.099, 7.037], [10.404, 10.281, 8.736], [7.675, 0.162, 3.038], [4.747, 4.316, 4.578], [2.631, 8.24, 6.367], [7.635, 7.664, 2.348], [4.871, 6.193, 2.143], [1.175, 7.726, 1.116], [8.746, 0.447, 6.37], [1.614, 10.567, 0.591], [8.977, 3.12, 6.905], [3.18, 6.161, 9.945], [0.114, 8.145, 3.703], [0.393, 4.952, 7.81], [9.681, 10.122, 1.234], [5.448, 2.604, 2.666]], "Zn": [[8.173, 3.075, 0.529], [9.877, 6.192, 6.75], [10.494, 6.404, 0.428], [7.176, 7.289, 8.887], [4.132, 10.425, 3.416], [7.043, 6.658, 5.677], [8.482, 8.705, 0.872], [8.394, 5.862, 2.777], [1.501, 4.379, 6.135], [2.862, 4.813, 0.631], [4.657, 1.165, 6.101], [2.2, 8.144, 4.522], [9.71, 3.581, 5.072], [1.568, 0.795, 4.692], [0.623, 6.203, 3.544], [7.834, 4.426, 8.006], [4.962, 5.816, 9.181], [2.384, 2.133, 8.44], [4.709, 4.092, 6.541], [6.298, 0.827, 1.836], [4.006, 2.512, 1.282], [6.02, 5.009, 1.022], [0.447, 3.664, 1.666], [1.917, 5.96, 8.417], [10.618, 0.741, 10.476], [3.617, 2.998, 3.71], [7.315, 9.709, 6.624], [4.695, 9.301, 7.934], [9.854, 8.947, 5.231], [4.053, 6.958, 6.605]]}}, "run_times": ["r²SCAN response to a field in our DFT code, 4 runs (99 to 101 atoms): 29 to 33 s each on one H100."]}